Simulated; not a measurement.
{"material": "amorphous SiO₂/largely crystalline HfO₂ with an oxide layer of 75% Zr and 25% Pr", "family": "dipole layers between amorphous silica and largely crystalline hafnia", "design": {"dopant": "Pr", "codopant": "Zr", "share": 75}, "added_cations_1e14_per_cm2": {"Pr": 1.81, "Zr": 5.44}, "method": "Learned potentials made this structure. NEP89 quenched the two films, and PET-MAD relaxed them, and then, with every mass set to 25 u, melted the middle of the stack at 5000 K, held it at 3200 K for 4.5 ps, cooled it to 1400 K in 9 ps and then to 100 K, and relaxed it. r²SCAN in our DFT code at 500 eV (PAW, Γ point, dipole correction) then relaxed it for up to 12 steps, towards 0.12 eV/Å. Atoms tagged 0 stayed where the potentials put them, and those tagged 2 moved as one body. The undoped stacks' and crystalline oxides' values were calculated beforehand in our DFT code, with the same PAW files. A threshold shift is the vacuum step of a blank, which is the same stack with a layer of HfO₂, less this stack's. The learned potential is poor for open 4f shells, so it melted La in place of Pr, and only the DFT relaxation tells the two apart. There Pr is trivalent, with its 4f electrons held in the core, so their levels are left out of the gap.", "check_against_measurements": "This method missed its check: for six elements, differences between mean shifts were 0.32 V off, where 0.25 was allowed and predicting no change gives 0.44. That supports a large change's direction, and not its size. The other quantities are unchecked. No measured shift was compared for Pr. No measured shift was compared for Zr.", "limits": "There is no silicon channel, gate metal or fixed charge, and the layer was put at the interface by hand. The potentials have no explicit long-range electrostatics. PET-MAD's energies favour large dipoles more than r²SCAN's do, so it probably exaggerates differences between layers. The slab's free faces can set its gap. The melt's height is fixed by an assumed volume for each oxide, which the added thickness mostly repeats.", "note": "This is one small glass. Its step scatters from glass to glass by 0.6 to 1.2 V, depending on the layer, so only the mean of many is a prediction. A state's shares are as our DFT code divides it among the atoms, and another division would give other shares.", "caution": "Some of these results are doubtful; see the notes after them.", "zero_of_the_shifts": "The blank only adds HfO₂ to HfO₂, which should shift nothing, yet its vacuum step lies 0.26 ± 0.05 V from that of the stack with no layer, for an unknown cause. So the zero of these shifts is unsure by about that much, and those from the blank were mostly more negative than the measured ones.", "threshold_shift_of_all_cells_V": {"mean": -0.261, "standard_error": 0.068, "cells": 128, "mean_from_the_stack_with_no_layer": 0.004}, "r2SCAN": {"vacuum_step_hafnia_less_silica_eV": -1.023, "slab_gap_eV": 4.349, "highest_filled_state_shares": {"O": 0.95, "Si": 0.0, "Hf": 0.05, "Zr": 0.0, "Pr": 0.0}, "lowest_empty_state_shares": {"O": 0.39, "Si": 0.0, "Hf": 0.3, "Zr": 0.3, "Pr": 0.01}, "threshold_shift_V": -0.807, "largest_force_left_eV_per_angstrom": 0.438, "dopants": {"Pr": {"effective_coordination_number": 4.73, "oxygen_bond_angstrom": 2.385, "share_of_its_oxygens_on_Si": 0.3, "share_of_its_oxygens_on_Hf": 0.5}, "Zr": {"effective_coordination_number": 4.87, "oxygen_bond_angstrom": 2.056, "share_of_its_oxygens_on_Si": 0.44, "share_of_its_oxygens_on_Hf": 0.4}}, "Si_O_Si_bridges": 42, "oxygens_on_one_Si": 12, "O_O_bonds": 0}, "structure_from_the_learned_potentials": {"cell_angstrom": [10.5, 10.5, 29.0], "elements": "O O Si O O Si O O O O Si Si O Si O O Si Si Si O Si O O O Si Si O O O O Si Si O O O O Si O O O O O Si O Si Si O Si O O O O Si O O O O O O O O Si O Si Si Si O O Si O O O O O Hf O O O O O O Hf Hf Hf Hf O Hf Hf O O O O O O O Hf O Hf O O O O O O Hf O Hf Hf O O Hf O Hf O O O O O Hf Hf Hf O O Hf O O O Hf O O O Hf Hf O O Hf O O O O Hf Hf O O Zr Pr O O O Zr Zr Zr Zr O O Pr O O O Zr O O O O O O O", "tags": "10011100110111100111001010010100011010000001010000110001011001111111010121122121211112211111222221211221122211222122111111112222111221221211222211111111111111111111111", "positions_angstrom": [[10.348, 4.47, 11.191], [4.109, 6.675, 7.309], [1.584, 4.051, 7.833], [1.972, 0.724, 12.298], [7.218, 5.713, 10.871], [1.432, 4.419, 10.955], [2.352, 7.379, 5.556], [8.678, 5.124, 7.45], [4.647, 1.209, 10.198], [8.698, 3.353, 9.576], [1.629, 8.667, 6.277], [9.435, 3.137, 11.032], [3.362, 7.39, 12.814], [1.981, 8.553, 9.502], [6.127, 2.413, 16.307], [1.655, 8.47, 7.903], [7.398, 9.168, 8.366], [3.543, 7.564, 14.424], [1.456, 1.552, 11.049], [9.286, 0.687, 17.922], [3.836, 0.393, 6.134], [2.869, 3.189, 7.365], [4.165, 4.415, 17.992], [0.127, 3.354, 7.668], [3.256, 6.54, 11.462], [7.943, 5.652, 6.086], [7.91, 9.407, 5.266], [0.649, 8.932, 10.376], [6.96, 10.434, 7.445], [2.655, 7.222, 10.126], [5.672, 6.67, 7.729], [6.789, 10.482, 5.825], [5.194, 10.15, 5.584], [3.214, 9.577, 9.679], [4.748, 2.184, 12.733], [5.534, 3.272, 6.491], [10.188, 8.812, 11.707], [0.074, 8.82, 5.789], [6.182, 8.06, 8.425], [6.534, 6.389, 6.398], [7.602, 4.289, 5.213], [2.514, 9.981, 5.882], [3.943, 3.288, 6.135], [6.858, 1.028, 11.541], [9.007, 8.393, 5.991], [7.557, 10.057, 11.389], [3.984, 0.674, 7.74], [2.973, 6.073, 6.303], [8.116, 2.613, 7.116], [3.692, 1.853, 5.38], [2.045, 3.035, 11.572], [1.797, 4.422, 9.399], [9.042, 3.619, 7.964], [3.614, 4.779, 5.481], [7.008, 1.477, 5.18], [4.634, 5.779, 11.063], [8.846, 6.849, 5.439], [5.079, 7.986, 14.494], [8.786, 3.013, 12.57], [8.65, 8.45, 7.59], [5.913, 5.393, 8.697], [3.504, 0.598, 9.268], [2.081, 1.338, 9.565], [9.474, 3.117, 14.096], [5.517, 1.958, 11.322], [5.887, 5.036, 10.295], [0.532, 8.858, 13.079], [5.87, 3.454, 10.706], [7.038, 2.917, 5.95], [7.689, 9.712, 9.809], [1.665, 5.462, 7.054], [6.8, 8.819, 12.117], [0.596, 6.072, 23.813], [6.78, 6.414, 16.783], [2.743, 4.283, 19.555], [8.236, 7.813, 21.805], [5.515, 0.817, 22.0], [3.54, 3.772, 14.449], [8.28, 2.561, 23.759], [9.489, 7.891, 18.042], [0.59, 2.572, 23.818], [2.779, 10.046, 16.407], [2.972, 7.878, 19.641], [0.239, 9.476, 18.293], [1.91, 6.153, 16.947], [0.588, 9.574, 23.82], [6.988, 4.312, 23.386], [8.358, 7.813, 19.7], [6.565, 3.979, 18.86], [4.06, 0.87, 18.136], [7.068, 6.291, 19.649], [2.036, 8.301, 17.663], [8.236, 4.31, 21.801], [8.28, 9.558, 23.765], [5.515, 4.317, 21.996], [1.738, 7.823, 23.391], [0.265, 0.82, 22.002], [5.462, 9.751, 18.461], [2.986, 7.828, 21.804], [4.188, 2.61, 20.062], [0.318, 9.808, 16.17], [8.236, 0.809, 21.806], [5.515, 7.82, 21.998], [9.038, 2.575, 20.085], [5.244, 2.635, 18.166], [0.263, 7.822, 22.004], [4.4, 2.568, 22.286], [6.986, 7.813, 23.389], [8.956, 2.02, 15.238], [7.014, 9.402, 19.814], [1.736, 0.822, 23.394], [8.285, 6.057, 23.76], [9.651, 2.567, 22.288], [4.694, 7.773, 18.438], [5.839, 2.566, 23.813], [3.031, 9.574, 23.764], [1.956, 6.165, 19.078], [1.606, 0.549, 17.906], [5.554, 5.919, 18.468], [2.681, 0.879, 19.696], [8.394, 4.479, 19.61], [1.646, 9.49, 19.869], [2.421, 8.668, 14.926], [8.244, 0.694, 19.695], [2.986, 4.32, 21.8], [3.036, 6.072, 23.755], [3.034, 2.575, 23.762], [9.653, 6.066, 22.287], [9.503, 6.088, 20.225], [7.134, 10.342, 14.848], [4.214, 5.965, 20.168], [9.649, 9.569, 22.291], [6.985, 0.812, 23.391], [9.1, 4.674, 17.728], [5.842, 6.066, 23.81], [4.403, 6.069, 22.282], [1.648, 4.254, 17.398], [0.265, 4.317, 22.002], [8.574, 7.775, 14.983], [4.18, 9.663, 20.135], [1.741, 4.32, 23.389], [4.399, 9.57, 22.289], [5.838, 9.565, 23.817], [2.986, 0.826, 21.807], [7.597, 0.938, 16.365], [5.68, 3.89, 14.292], [7.143, 9.477, 17.245], [3.277, 6.356, 15.511], [0.592, 2.943, 14.167], [2.593, 2.279, 13.663], [0.085, 8.387, 14.895], [8.727, 5.903, 16.204], [7.51, 6.943, 12.353], [9.369, 7.417, 11.801], [2.48, 1.228, 15.391], [0.566, 2.361, 16.822], [8.966, 4.513, 14.796], [10.373, 1.824, 10.827], [9.122, 10.057, 11.844], [6.622, 8.543, 15.535], [2.111, 5.496, 11.888], [4.699, 9.562, 16.513], [0.289, 6.552, 15.877], [6.744, 5.813, 13.752], [1.638, 2.611, 19.604], [9.546, 9.614, 20.107], [6.64, 1.16, 18.561]]}, "structure_after_r2SCAN": {"cell_angstrom": [10.5, 10.5, 29.0], "elements": "O O Si O O Si O O O O Si Si O Si O O Si Si Si O Si O O O Si Si O O O O Si Si O O O O Si O O O O O Si O Si Si O Si O O O O Si O O O O O O O O Si O Si Si Si O O Si O O O O O Hf O O O O O O Hf Hf Hf Hf O Hf Hf O O O O O O O Hf O Hf O O O O O O Hf O Hf Hf O O Hf O Hf O O O O O Hf Hf Hf O O Hf O O O Hf O O O Hf Hf O O Hf O O O O Hf Hf O O Zr Pr O O O Zr Zr Zr Zr O O Pr O O O Zr O O O O O O O", "tags": "10011100110111100111001010010100011010000001010000110001011001111111010121122121211112211111222221211221122211222122111111112222111221221211222211111111111111111111111", "positions_angstrom": [[10.389, 4.595, 11.095], [4.109, 6.675, 7.309], [1.584, 4.051, 7.833], [2.212, 0.956, 12.265], [7.021, 5.882, 11.115], [1.473, 4.594, 10.897], [2.352, 7.379, 5.556], [8.678, 5.124, 7.45], [4.826, 1.24, 10.093], [8.714, 3.382, 9.568], [1.629, 8.667, 6.277], [9.532, 3.226, 10.972], [3.639, 7.525, 12.659], [2.074, 8.618, 9.448], [6.587, 3.019, 15.934], [1.655, 8.47, 7.903], [7.398, 9.168, 8.366], [3.854, 7.905, 14.232], [1.614, 1.713, 11.022], [9.823, 1.294, 17.586], [3.836, 0.393, 6.134], [2.869, 3.189, 7.365], [4.644, 5.008, 17.645], [0.127, 3.354, 7.668], [3.284, 6.616, 11.414], [7.943, 5.652, 6.086], [7.91, 9.407, 5.266], [0.714, 9.094, 10.179], [6.96, 10.434, 7.445], [2.697, 7.278, 10.068], [5.672, 6.67, 7.729], [6.789, 10.482, 5.825], [5.194, 10.15, 5.584], [3.319, 9.614, 9.684], [5.0, 2.13, 12.619], [5.534, 3.272, 6.491], [10.339, 8.913, 11.524], [0.074, 8.82, 5.789], [6.182, 8.06, 8.425], [6.534, 6.389, 6.398], [7.602, 4.289, 5.213], [2.514, 9.981, 5.882], [3.943, 3.288, 6.135], [7.12, 1.177, 11.359], [9.007, 8.393, 5.991], [7.767, 10.189, 11.364], [3.984, 0.674, 7.74], [2.973, 6.073, 6.303], [8.116, 2.613, 7.116], [3.692, 1.853, 5.38], [2.216, 3.235, 11.409], [1.813, 4.553, 9.345], [9.042, 3.619, 7.964], [3.614, 4.779, 5.481], [7.008, 1.477, 5.18], [4.483, 5.644, 10.937], [8.846, 6.849, 5.439], [5.428, 8.198, 14.278], [8.943, 3.163, 12.527], [8.65, 8.45, 7.59], [5.913, 5.393, 8.697], [3.595, 0.633, 9.274], [2.206, 1.417, 9.546], [9.932, 3.538, 13.861], [5.713, 1.986, 11.188], [5.867, 5.101, 10.304], [0.836, 8.842, 12.776], [6.028, 3.524, 10.691], [7.038, 2.917, 5.95], [7.709, 9.629, 9.843], [1.665, 5.462, 7.054], [7.053, 9.091, 12.332], [1.172, 6.732, 23.434], [7.166, 7.144, 16.487], [3.24, 4.9, 19.204], [8.813, 8.473, 21.425], [6.092, 1.478, 21.62], [4.067, 4.233, 13.9], [8.857, 3.222, 23.38], [10.052, 8.574, 17.715], [1.167, 3.232, 23.439], [3.22, 10.549, 16.043], [3.505, 8.495, 19.296], [0.765, 10.134, 18.0], [2.069, 6.758, 16.776], [1.165, 10.235, 23.44], [7.565, 4.973, 23.007], [8.883, 8.442, 19.325], [7.052, 4.616, 18.517], [4.626, 1.464, 17.784], [7.586, 6.933, 19.267], [2.508, 8.9, 17.351], [8.813, 4.971, 21.422], [8.857, 10.218, 23.386], [6.092, 4.978, 21.617], [2.315, 8.483, 23.011], [0.842, 1.48, 21.623], [5.98, 10.347, 18.089], [3.562, 8.489, 21.424], [4.744, 3.236, 19.704], [0.831, 10.415, 15.83], [8.812, 1.47, 21.427], [6.092, 8.481, 21.619], [9.57, 3.242, 19.675], [5.741, 3.274, 17.837], [0.84, 8.483, 21.624], [4.977, 3.229, 21.906], [7.563, 8.474, 23.01], [9.459, 2.61, 15.133], [7.558, 10.052, 19.394], [2.313, 1.483, 23.014], [8.862, 6.717, 23.38], [10.228, 3.227, 21.908], [5.185, 8.429, 18.077], [6.416, 3.226, 23.434], [3.608, 10.234, 23.384], [2.412, 6.798, 18.853], [2.151, 1.141, 17.575], [6.046, 6.542, 18.094], [3.248, 1.486, 19.344], [8.908, 5.142, 19.187], [2.198, 10.127, 19.561], [2.854, 9.168, 14.589], [8.78, 1.357, 19.338], [3.563, 4.981, 21.421], [3.613, 6.733, 23.375], [3.61, 3.236, 23.383], [10.23, 6.727, 21.908], [10.04, 6.728, 19.825], [7.49, 11.078, 14.47], [4.736, 6.629, 19.794], [10.226, 10.23, 21.912], [7.562, 1.473, 23.011], [9.436, 5.315, 17.249], [6.419, 6.727, 23.431], [4.98, 6.73, 21.902], [2.024, 4.856, 17.223], [0.842, 4.978, 21.623], [8.854, 8.322, 14.517], [4.742, 10.303, 19.778], [2.318, 4.98, 23.009], [4.976, 10.23, 21.91], [6.415, 10.226, 23.438], [3.563, 1.487, 21.428], [8.05, 1.513, 16.09], [6.217, 3.949, 13.841], [7.626, 10.058, 16.804], [3.438, 6.81, 15.365], [1.022, 3.246, 13.856], [3.033, 2.662, 13.394], [0.386, 8.917, 14.671], [8.905, 6.394, 15.619], [7.732, 7.17, 12.438], [9.432, 7.566, 11.523], [2.968, 1.822, 15.192], [1.06, 2.884, 16.505], [9.675, 5.037, 14.324], [10.53, 1.967, 10.795], [9.346, 10.204, 11.732], [6.919, 9.248, 15.078], [2.05, 5.698, 11.875], [5.177, 10.153, 16.08], [0.509, 7.135, 15.59], [7.4, 6.007, 14.004], [2.197, 3.195, 19.31], [10.079, 10.278, 19.765], [7.191, 1.797, 18.162]]}, "notes_on_the_results": {"known_limit": "Where our DFT code holds a lanthanide's 4f shell in the core, it uses pslibrary's PAW files with an added f projector. That projector was set by agreement with VASP, so a repeat in VASP isn't wholly independent. "}, "run_times": ["melt and quench of 2 cells with the learned potential PET-MAD, 64 runs (167 atoms): 2,138 to 7,939 s each on 4 vCPUs (AMD EPYC, Intel Xeon).", "r²SCAN relaxation in our DFT code, 128 runs (167 atoms): 136 to 1,283 s each on 16 vCPUs (AMD EPYC, Intel Xeon).", "HSE06 single point in our DFT code, 4 runs (167 atoms): 531 to 1,352 s each on 16 vCPUs (AMD EPYC, Intel Xeon)."]}